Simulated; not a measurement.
{"formula": "NaTlCeF6", "space_group": "P-31c", "property": "spin–orbit splittings at the band edges", "method": {"name": "r²SCAN with spin–orbit coupling", "program": "dft", "known_error": "In our tests on 11 semiconductors with no atom heavier than tellurium, r²SCAN's split-off energies were typically 5% under the measured ones (in Carrier and Wei, arXiv:cond-mat/0403409), while its gaps are usually too narrow, and its spin splittings have had only one test against measurement (Sakano et al., arXiv:1205.3005)."}, "notes": ["The bands, and so the gap, were made self-consistent with spin–orbit coupling, with no atom moved.", "The crystal has an inversion, which with time reversal keeps every level twofold, so no band's spins are split.", "The remaining notes are on the crystal's structure and ground state.", "Without spin–orbit coupling, the gap in r²SCAN of a halide of Tl or Pb is typically about 10% too narrow."], "structure": {"cell": {"a": 6.062, "c": 11.243}, "sites": [["Na", "2c", "1/3", "2/3", 0.25], ["Tl", "2b", 0, 0, 0], ["Ce", "2d", "2/3", "1/3", 0.25], ["F", "12i", 0.0169, 0.3804, 0.647]], "relaxed_in": "r²SCAN", "starting_structure": "a calculated one from the Alexandria database"}, "values": {"r²SCAN_gap_without_the_coupling_eV": 2.07, "r²SCAN_gap_with_the_coupling_eV": 1.99, "valence_top_at": "Γ", "conduction_bottom_at": "Γ", "valence_spin_splitting_meV": 0, "valence_spin_splitting_coefficient_α_eV_Å": 0, "conduction_spin_splitting_meV": 0, "conduction_spin_splitting_coefficient_α_eV_Å": 0}, "ground_state": {"method": "r²SCAN", "program": "dft", "energy_above_hull_meV_per_atom": 66, "magnetic_order": "none"}, "notes_on_the_results": {"notes": ["Without the coupling, neither edge is a threefold level that lies clear of the other bands, so no split-off energy is given."]}, "run_times": {"this_property": ["r²SCAN+SOC single point with band energies (18 atoms, 32 k-points, with a search for the band edges over many further k-points): 16 s on 16 vCPUs (Intel Xeon)."]}}